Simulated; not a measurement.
{"formula": "Tl2PtTe3O12", "space_group": "R-3m", "property": "refractive index and optical absorption", "method": {"name": "r²SCAN by independent particles, moved to HSE06's gap, without excitons, local fields, phonons or spin–orbit coupling", "program": "dft", "known_error": "In our tests on 54 crystals with direct gaps over 1.2 eV, it missed the refractive index measured below the gap by 3% on average, while Abbe numbers were about a quarter too high, and absorption near the edge was often only half the measured."}, "notes": ["If p, d or f levels of Tl, Pt and Te form a band edge, spin–orbit coupling mixes them, which can brighten a weak or forbidden transition, though not one that parity forbids.", "If this gap lies between the filled and the empty d levels of Pt, excitations within that shell can absorb light far below it.", "The onsets share the error of HSE06's gap. We have no test on such crystals, and in our tests on nine compounds of Pd, Pt or Ir without moments, none an oxide, fluoride or chloride, HSE06 missed the measured gap by 0.3 eV on average, either way.", "Coordinates of k are in the reciprocal axes of the conventional cell.", "The remaining notes are on the crystal's structure and ground state.", "In our tests on compounds of Rh, Ir, Pd, Pt or Au with oxygen or a halogen, the gap in r²SCAN was typically 30 to 50% narrower than HSE06's, which may itself be too wide."], "caution": "Some of these results are doubtful; see the notes after them.", "structure": {"cell": {"a": 7.234, "c": 17.066}, "sites": [["Tl", "6c", 0, 0, 0.369], ["Pt", "3a", 0, 0, 0], ["Te", "9d", 0.5, 0, 0.5], ["O", "18h", 0.1302, 0.8698, 0.1887], ["O", "18h", 0.139, 0.861, 0.9425]], "relaxed_in": "r²SCAN", "starting_structure": "a guess, made by putting other elements into another crystal's structure, and relaxing or resizing it with learned potentials"}, "values": {"refractive_index_at_long_wavelengths": 2.13, "electronic_permittivity": 4.53, "refractive_index_at_589_nm": 2.21, "refractive_index_at_589_nm_by_polarisation": {"across c": 2.19, "along c": 2.24}, "birefringence_at_long_wavelengths": 0.036, "birefringence_at_589_nm": 0.053, "abbe_number": 18, "onset_of_direct_absorption_at_1_per_μm_eV": 3.4, "onset_above_band_gap_eV": 0.36, "onset_of_direct_absorption_at_10_per_μm_eV": 3.73, "direct_absorption_at_589_nm_per_μm": 0, "efficiency_of_an_ideal_solar_cell_0.5_μm_thick_by_direct_absorption_percent": 1.9}, "ground_state": {"method": "r²SCAN", "program": "dft", "energy_above_hull_meV_per_atom": 0, "magnetic_order": "none"}, "notes_on_the_results": {"notes": ["Every transition is moved up by 1.17 eV, which makes the least direct gap 3.10 eV, as in HSE06. The band gap in HSE06 is 3.04 eV, and without phonons nothing is absorbed between the two.", "The transition across r²SCAN's least direct gap, at the zone-boundary point k = (0.5, 0, 0.5), is forbidden or nearly so: its Kane energy 2|p|²/m is under 0.01 eV. The first transition at that point whose mean Kane energy is 1 eV or more lies 1.75 eV higher.", "Direct absorption that is under 1 per μm, but can still matter in a thick piece, begins at the least direct gap of 3.10 eV.", "The polarisations' onsets lie close together: their spread, from where one reaches 1 per μm to where all do, is 0.06 eV.", "Up to 10 eV, the mean ε₂, smoothed by 0.1 eV, has peaks of 4.0 at 5.3 eV, 4.3 at 6.0 eV, 5.5 at 8.1 eV and 4.5 at 9.2 eV.", "Sunlight (AM1.5G) offers 1.6 mA/cm² above the band gap of 3.04 eV, of which a film 500 nm thick on a mirror, with no reflection at its front, absorbs 0.8 by direct transitions. With only the radiative loss of a perfect absorber with that gap, a film's efficiency would be 1.9%.", "Spin–orbit coupling, which is left out, narrows the least direct gap by 0.05 eV, and may move the onsets by as much."]}, "run_times": {"this_property": ["HSE06 single point with band energies (18 atoms, 50 k-points, bands at 3 k-points): 42 s on 16 vCPUs (Intel Xeon).", "r²SCAN single point with independent-particle optics (18 atoms, 4×4×4 k-mesh, 142 bands, k·p interpolation between the k-points): 1.7 min on 4 vCPUs (Intel Xeon).", "r²SCAN single point with independent-particle optics (18 atoms, 4×4×4 k-mesh, 1 k-point for the optics, 32 empty bands): 29 s on 4 vCPUs (Intel Xeon).", "Together these used 20 vCPU-minutes."]}}